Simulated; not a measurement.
{"formula": "CoSbS", "space_group": "Pbca", "property": "orbital make-up of the electronic states", "method": {"name": "r²SCAN, with Löwdin's projections of the states", "program": "our DFT code", "known_error": "In our tests on 61 crystals, our DFT code and VASP agreed within 0.05 eV on a centre and 1 point on a share nine times in ten, but another choice of orbitals often changes a share by 10 to 60% of itself, and typically moves a centre by 0.1 eV, or by 0.3 for an early metal's d and 0.7 for a metal's p."}, "notes": ["Our DFT code projects the states on free atoms' orbitals, made orthogonal by Löwdin's method, and our own script averages over energy, so counts and shares are approximate.", "A shell's centre is the mean energy of the middle 80% of its filled states, over all its element's atoms, and its marks are the means around their 10% and 90% points. Its count includes its share of the bonds, so a formally empty shell has one too.", "Energies are from the valence-band top, and states are counted down to −12 eV, or −17 for Sb 5s, Sb 5p and S 3p. A shell may have gaps between its marks, so its centre is a mean and needn't be a level. Weight in a distant band can pull a mark far out, and the centre too.", "The shares of the highest filled and the lowest empty state are means over any states that are degenerate with them. Those within 0.3 eV can differ, since a flatter band nearby can outweigh that state.", "The rest of the states lies in shells that aren't named, such as most elements' outer s, or in no orbital, as between the atoms. Most metals' empty p shells aren't projected on, so their neighbours' counts and shares take in part of that weight.", "These states are calculated without spin–orbit coupling, which would split Sb 5p."], "caution": "The crystal's structure or ground state is in some doubt; see the notes after the results.", "values": {"filled_shells": {"Co 3d": {"electrons_per_atom": 7.9, "centre_eV": -1.61, "lower_mark_eV": -3.8, "upper_mark_eV": -0.7}, "Sb 5s": {"electrons_per_atom": 1.7, "centre_eV": -9.2, "lower_mark_eV": -11.9, "upper_mark_eV": -4.3}, "Sb 5p": {"electrons_per_atom": 3.1, "centre_eV": -3.48, "lower_mark_eV": null, "upper_mark_eV": -0.9}, "S 3p": {"electrons_per_atom": 4.5, "centre_eV": -4.3, "lower_mark_eV": -7.0, "upper_mark_eV": -1.4}}, "shares_within_0.3_eV_of_the_valence_band_top_percent": {"Co 3d": 49, "S 3p": 25, "Sb 5p": 20, "Sb 5s": 1, "the rest": 5}, "shares_within_0.3_eV_of_the_conduction_band_bottom_percent": {"Co 3d": 66, "S 3p": 11, "Sb 5p": 10, "Sb 5s": 6, "the rest": 7}, "shares_of_the_highest_filled_state_percent": {"Sb 5p": 35, "S 3p": 34, "Co 3d": 23, "Sb 5s": 2, "the rest": 6}, "shares_of_the_lowest_empty_state_percent": {"Co 3d": 74, "S 3p": 11, "Sb 5p": 5, "Sb 5s": 4, "the rest": 6}}, "structure": {"cell": {"a": 5.822, "b": 5.947, "c": 11.643}, "sites": [["Co", "8c", 0.0138, 0.166, 0.1155], ["Sb", "8c", 0.1195, 0.0499, 0.3201], ["S", "8c", 0.1319, 0.6883, 0.5652]], "relaxed_in": "r²SCAN", "starting_structure": "a measured one from the Crystallography Open Database"}, "ground_state": {"method": "r²SCAN", "program": "our DFT code", "energy_above_hull_meV_per_atom": 0, "magnetic_order": "none"}, "notes_on_the_results": {"notes": ["Part of Sb 5p lies far down, among the s bands, which pull its lower mark down to −8.6 eV, so that isn't given as a value.", "The remaining notes are on the crystal's structure and ground state.", "Without spin–orbit coupling, a narrow gap in r²SCAN of a compound of Sb, Te, Hg or Tl can be too wide as well as too narrow."]}, "run_times": {"this_property": ["Our DFT code, r²SCAN single point with density of states (24 atoms, 75 k-points, 500-point k-mesh for the density of states): 50 s on 16 vCPUs (AMD EPYC)."]}}